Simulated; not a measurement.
{"formula": "YAg2GaS4", "space_group": "P1", "property": "point defect", "of": {"defect": "Ga on Y's site", "site": ["Y", "1a", 0.8565, 0.0787, 0.4417]}, "method": {"name": "HSE06 supercell at one k-point, with the atoms held where r²SCAN left them after a search in PBEsol, and corrected for its size", "program": "VASP 6.6.1, with our DFT code for the band gap and the permittivities, and pydefect 0.10.1 for the correction"}, "notes": ["An electron that might trap itself beside it wasn't sought. Only the nearest neighbours are listed, so longer bonds may be left out.", "The remaining notes are on the crystal's structure and ground state.", "r²SCAN puts Cu's and Ag's filled d levels too high, so such a compound's gap is typically 0.6 to 1.1 eV too narrow, and can close."], "values": {"host_band_gap_eV": 1.76, "stable_charges": [0], "transition_levels": []}, "structure": {"cell": {"a": 7.535, "b": 7.786, "c": 7.801, "alpha": 103.25, "beta": 109.99, "gamma": 112.96}, "sites": [["Ag", "1a", 0, 0, 0], ["Ag", "1a", 0.2212, 0.9388, 0.4368], ["Ag", "1a", 0.4782, 0.1818, 0.1636], ["Ag", "1a", 0.7244, 0.4127, 0.9578], ["Y", "1a", 0.3793, 0.5927, 0.9736], ["Y", "1a", 0.8565, 0.0787, 0.4417], ["Ga", "1a", 0.4332, 0.5495, 0.5205], ["Ga", "1a", 0.9695, 0.5799, 0.5732], ["S", "1a", 0.2873, 0.372, 0.1832], ["S", "1a", 0.3479, 0.3088, 0.6533], ["S", "1a", 0.3521, 0.7784, 0.6914], ["S", "1a", 0.4241, 0.8868, 0.2559], ["S", "1a", 0.812, 0.7776, 0.6268], ["S", "1a", 0.8255, 0.7899, 0.1558], ["S", "1a", 0.8793, 0.3556, 0.2738], ["S", "1a", 0.929, 0.3911, 0.7578]], "relaxed_in": "r²SCAN", "starting_structure": "a calculated one from the Alexandria database"}, "ground_state": {"method": "r²SCAN", "program": "our DFT code", "energy_above_hull_meV_per_atom": 92, "magnetic_order": "none"}, "notes_on_the_results": {"notes": ["Charges from +2 to −2 were calculated, in a supercell of 64 atoms whose images lie 12.2 Å apart. There, at one mean-value k-point, away from Γ, VASP relaxed 17 defect structures with PBEsol, and then, with r²SCAN, the best at each charge that the defect held. A relaxation stops, often at its first step in the second functional, once it is predicted to gain under 4 meV more in the first or 8 meV in the second, and that gain is counted. One that runs out of steps may have up to 50 meV left. The size correction (after Kumagai and Oba) uses a static permittivity of 10.6 to 13.5 by axis. Of two sites it is on the one that is lowest at a charge of 0, by 0.22 eV in PBEsol. Its other charges were started only there, and on another site its levels may differ.", "VASP then ran HSE06 on two of the defect's structures and on the perfect cell, with the atoms held. Those are the states that were stable in r²SCAN or might become so, and the hybrid hasn't tested any other charge. The valence-band top is the perfect cell's highest level, moved by r²SCAN's step from its k-point to the true top, and the gap of 1.8 eV is HSE06's by our DFT code.", "The defect is neutral at every Fermi level, with no level found in the gap. No positive state was found to be stable in the gap. No negative state was found to be stable in the gap (though the crossing (0/−1) lies only 0.46 eV inside the conduction band).", "Counting from the valence-band top, the study from r²SCAN's energies, in the same gap, has no level in the gap.", "At a charge of 0, it has 4 S at 2.28 to 2.39 Å, where Y had 6 S at 2.63 to 2.99 Å (of which 2 S are now 3.68 to 3.83 Å away), and lies 0.8 Å off the site."], "on_the_method": {"known_error": "This sort of defect wasn't checked systematically, but donors' levels deeper than 0.1 eV were 0.3 eV from measured ones on average, and anion vacancies' 0.5 eV."}}, "run_times": {"this_property": ["Our DFT code, r²SCAN single point (16 atoms, 3×3×3 k-mesh): 25 s on 4 vCPUs (Intel Xeon).", "Our DFT code, HSE06 single point (16 atoms, 48 k-points): 3.5 min on 32 vCPUs (Intel Xeon).", "Our DFT code, r²SCAN single point with band energies (16 atoms, 4×4×4 k-mesh, bands at 4 k-points): 21 s on 16 vCPUs (Intel Xeon).", "Our DFT code, r²SCAN DFPT Γ-point phonons, permittivity and Born charges with their ground state (16 atoms, 4×4×4 k-mesh, further k-points of its own for the field's response): 5.7 min on 16 vCPUs (Intel Xeon).", "pydefect, finite-size charge corrections, 17 runs: 2 to 3 s each on 4 vCPUs, summing to 46 s.", "Its runs, timed or not, include those on the perfect crystal, and the semilocal search for the defect's structures."]}}